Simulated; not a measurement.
{"material": "amorphous P₈Se₉₂", "nominal_atomic_percent": {"P": 8.0, "Se": 92.0}, "how_its_cells_were_made": "A learned potential (a NEP) cooled 6 melts of about 100 atoms (starting temperature 1200 K) at 0.7 K/ps, under 0.3 GPa, and another, PET-MAD, annealed them. VASP, in r²SCAN+rVV10 without spin, then relaxed each glass's atoms and volume at 0 K. The melts were cooled under a load, which was chosen to bring six trial glasses near their measured densities. So fast a quench leaves more disorder than a real glass has, and the composition may really crystallise or unmix.", "cell": "Number 5 of 6. One cell's values scatter about the glass's.", "atoms_in_the_cell": {"P": 8, "Se": 92}, "structure": {"method": "A learned potential's quench, last relaxed in r²SCAN+rVV10 by our DFT code.", "cubic_cell_side_angstrom": 14.642, "positions_angstrom": {"P": [[2.08, 12.93, 1.44], [1.13, 13.63, 12.67], [4.49, 7.95, 2.32], [13.69, 10.15, 11.85], [10.76, 3.16, 4.88], [1.28, 0.51, 8.2], [5.11, 2.93, 9.91], [1.48, 9.48, 9.78]], "Se": [[5.48, 13.33, 0.4], [13.06, 5.84, 10.75], [6.0, 13.69, 3.59], [4.24, 3.34, 0.89], [5.6, 7.65, 8.72], [12.63, 7.06, 7.55], [11.7, 1.29, 0.36], [2.13, 14.6, 14.49], [0.93, 6.51, 5.29], [6.34, 4.65, 10.91], [13.65, 0.91, 1.64], [8.63, 9.13, 12.63], [9.55, 7.83, 7.37], [8.3, 0.25, 14.05], [12.21, 9.86, 13.57], [12.53, 7.79, 0.03], [12.7, 12.24, 11.57], [6.44, 0.77, 7.29], [3.15, 9.28, 3.6], [5.36, 1.26, 3.94], [9.63, 10.56, 1.4], [4.33, 12.6, 5.01], [11.06, 6.46, 3.01], [12.41, 1.91, 5.1], [10.7, 10.64, 5.94], [5.16, 6.66, 10.83], [13.45, 11.91, 1.73], [10.03, 4.11, 8.22], [1.78, 7.36, 10.63], [6.0, 4.79, 3.22], [8.8, 9.39, 8.95], [4.78, 13.19, 12.76], [7.01, 13.81, 10.0], [9.12, 2.82, 6.44], [13.91, 4.42, 2.6], [14.18, 8.12, 1.7], [13.74, 11.5, 4.02], [1.56, 1.02, 11.62], [12.52, 4.03, 12.18], [10.51, 0.47, 11.02], [1.48, 13.82, 3.26], [3.98, 12.58, 7.97], [0.16, 13.85, 6.68], [11.3, 0.78, 8.83], [12.13, 9.76, 4.36], [12.1, 9.51, 10.28], [14.52, 0.95, 9.98], [3.05, 3.38, 7.04], [4.81, 10.34, 5.0], [11.38, 13.29, 7.85], [8.81, 6.91, 2.44], [0.84, 11.14, 0.83], [7.56, 2.44, 14.25], [2.39, 9.33, 7.66], [3.55, 1.72, 2.45], [8.17, 8.76, 3.66], [10.46, 12.76, 1.1], [7.01, 10.55, 7.93], [11.17, 5.43, 5.1], [6.56, 7.74, 5.23], [8.08, 12.44, 7.0], [0.21, 2.86, 1.16], [3.18, 7.84, 0.43], [8.23, 1.0, 10.86], [3.22, 10.4, 10.96], [7.9, 6.95, 13.03], [0.94, 2.34, 6.89], [8.72, 14.18, 1.69], [8.57, 5.89, 8.45], [6.64, 12.23, 11.69], [13.59, 12.53, 8.17], [7.88, 10.31, 14.52], [7.09, 5.54, 5.27], [0.95, 4.39, 4.33], [4.03, 11.73, 1.28], [3.26, 4.2, 9.24], [9.32, 2.87, 3.12], [13.0, 9.33, 8.09], [5.24, 2.24, 13.74], [10.78, 3.21, 1.3], [3.99, 5.93, 3.36], [9.58, 5.64, 14.02], [14.56, 7.13, 12.06], [2.91, 12.57, 10.17], [6.3, 3.03, 7.97], [1.28, 6.64, 1.17], [10.21, 4.16, 12.26], [13.55, 13.69, 13.26], [3.62, 7.34, 7.49], [0.11, 6.06, 7.45], [8.83, 11.82, 4.88], [4.05, 0.28, 7.78]]}}, "density": {"method": "The volume that VASP's r²SCAN+rVV10 gave after the learned potential's quench.", "known_error": "It was about 4% under the measured density in 32 chalcogenide glasses and films.", "g_per_cm3": 3.97}, "thermal_conductivity": {"method": "Calculated by the harmonic theory of Allen and Feldman, in r²SCAN+rVV10 without spin, by our plane-wave PAW DFT code. That relaxed the cell's atoms again at its volume, to 0.003 eV/Å, and found its force constants by perturbation theory, at 300 eV and Γ. They were interpolated to 4×4×4 wavevectors, with the long-ranged forces of the Born charges. A mode's diffusivity sums its couplings to the others by the heat flux, and we gave that sum's delta function a Gaussian's standard deviation of 0.35 meV, which is four spacings of the lower half of the modes. The modes have Bose–Einstein statistics, and the structure is frozen at every temperature. Anharmonicity, the long free paths of sound waves, any electrons' heat and a film's interfaces are left out.", "known_error": "It usually reads low, and it failed its check on changes. For about 35 chalcogenide glasses and films at room temperature, it gave a median of about 0.75 of the measured value, and 0.6 to 1.15 for eight in ten. Most bulk selenides read about 0.7, as did Ge₂Sb₂Te₅, the best-measured film, while one laboratory's films and two Te-rich glasses mostly read high. It followed the changes among bulk Ge–Ga–Se glasses, but among like tellurides it did worse than assuming none. Other temperatures are unchecked, and many such glasses soften or crystallise below 600 K.", "at_300_k_w_per_m_k": 0.127, "along_x_y_and_z_at_300_k_w_per_m_k": [0.131, 0.131, 0.118], "by_temperature_w_per_m_k": {"100 K": 0.118, "150 K": 0.123, "200 K": 0.125, "250 K": 0.126, "300 K": 0.127, "400 K": 0.127, "500 K": 0.127, "600 K": 0.128}}, "dielectric_response": {"method": "Perturbation theory in r²SCAN+rVV10 by our DFT code, on one shifted k-point, with the ions' part from the harmonic modes at Γ. One soft mode can dominate that part in a cell.", "known_error": "These weren't checked against measurements, and defect levels in a quenched cell's gap can inflate them. In 99 chalcogenide cells the electronic constant was a median 6% above that of a method in VASP, and the static one 9%.", "electronic_dielectric_constant": 7.11, "static_dielectric_constant": 8.47, "mean_born_charges_e": {"P": 1.26, "Se": -0.11}}, "run_times": ["r²SCAN+rVV10 relaxation, perturbation theory with a field and Allen–Feldman sums in our DFT code (100 atoms): 1,069 s on 16 vCPUs (AMD EPYC)."]}